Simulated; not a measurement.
{"formula": "Tl2BeCl4", "space_group": "P2_1/m", "property": "effective masses", "method": {"name": "r²SCAN+rVV10 without spin–orbit coupling or phonons, as the bare bands' conductivity masses, averaged over each edge's carriers at 300 K", "program": "The DFT code and BoltzTraP2 26.3.1", "known_error": "Without spin–orbit coupling, masses in compounds of Tl, Pb, Bi, Po or At can be far off, and in our tests on two lead chalcogenides were about four times the measured ones or more."}, "notes": ["A carrier's mass is the harmonic mean over directions.", "The distance to the next band is the least at one k-point, among the states within 0.1 eV of the edge.", "Spin–orbit coupling on its heavy atoms can change the masses markedly.", "Coordinates of k are in the reciprocal axes of the conventional cell.", "The remaining notes are on the crystal's structure and ground state.", "Without spin–orbit coupling, the gap in r²SCAN+rVV10 of a halide of Tl or Pb is typically about 10% too narrow.", "With spin–orbit coupling a gap in r²SCAN+rVV10 is usually too narrow, so it needn't be nearer the real one than the gap without."], "values": {"electron_mass_mₑ": 0.52, "electron_masses_by_direction_mₑ": {"along b": 0.44, "at 2° from a": 0.5, "at 2° from the normal to the ab plane": 0.69}, "electron_density_of_states_mass_mₑ": 0.83, "effective_density_of_conduction_states_at_300_K_per_cm3": 1.9e+19, "conduction_bottom_at": "near k = (0.49, 0.35, 0.01)", "distance_to_the_next_conduction_band_eV": 0.08, "hole_mass_mₑ": 1.6, "hole_masses_by_direction_mₑ": {"at 7° from a": 0.68, "at 7° from the normal to the ab plane": 4.2, "along b": 5.2}, "hole_density_of_states_mass_mₑ": 3.9, "effective_density_of_valence_states_at_300_K_per_cm3": 1.9e+20, "valence_top_at": "zone-boundary point k = (0.5, 0, 0)", "distance_to_the_next_valence_band_eV": 0.0}, "structure": {"cell": {"a": 6.419, "b": 6.684, "c": 8.995, "beta": 110.03}, "sites": [["Tl", "2e", 0.1986, 0.25, 0.0279], ["Tl", "2e", 0.3299, 0.25, 0.5966], ["Be", "2e", 0.8245, 0.25, 0.2302], ["Cl", "2e", 0.5993, 0.25, 0.3417], ["Cl", "2e", 0.6694, 0.25, 0.9884], ["Cl", "4f", -0.0225, 0.5069, 0.7072]], "relaxed_in": "r²SCAN+rVV10", "starting_structure": "a calculated one from the Alexandria database"}, "ground_state": {"method": "r²SCAN+rVV10", "program": "dft", "energy_above_hull_meV_per_atom": 0, "magnetic_order": "none"}, "run_times": {"this_property": ["r²SCAN+rVV10 single point with band energies, 6 runs (14 atoms, 24 k-points): from 6 s (bands at 50 k-points) to 20 s (bands at 320 k-points) on 16 vCPUs, summing to 72 s.", "r²SCAN+rVV10 single point with band energies (14 atoms, 24 k-points, bands at 1 k-point): 18 s on 4 vCPUs (Intel Xeon).", "BoltzTraP2, band interpolation and Boltzmann transport (14 atoms, 4 bands, 749 irreducible k-points): 24 s on 4 vCPUs (AMD EPYC).", "Together these used 22 vCPU-minutes."]}}